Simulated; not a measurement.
{"formula": "Ca2YZn9", "space_group": "R-3m", "property": "orbital make-up of the electronic states", "method": {"name": "r²SCAN, with Löwdin's projections of the states", "program": "our DFT code", "known_error": "In our tests on 61 crystals, our DFT code and VASP agreed within 0.05 eV on a centre and 1 point on a share nine times in ten, but another choice of orbitals often changes a share by 10 to 60% of itself, and typically moves a centre by 0.1 eV, or by 0.3 for an early metal's d and 0.7 for a metal's p."}, "notes": ["Our DFT code projects the states on free atoms' orbitals, made orthogonal by Löwdin's method, and our own script averages over energy, so counts and shares are approximate.", "A shell's centre is the mean energy of the middle 80% of its filled states, over all its element's atoms, and its marks are the means around their 10% and 90% points. Its count includes its share of the bonds, so a formally empty shell has one too.", "In our tests against measurement (in arXiv:1505.05245 and arXiv:2007.11150), r²SCAN put the d states of Zn and Cd 1.6 to 3.2 eV too high.", "Energies are from the Fermi level, and states are counted down to −17 eV. A shell may have gaps between its marks, so its centre is a mean and needn't be a level. Weight in a distant band can pull a mark far out, and the centre too.", "Densities of states are of both spins, and are converged to about 5%, except beside narrow peaks and in dips. Those at the Fermi level are averaged over about 0.1 eV, so beside a steep edge they take in its tail.", "The empty d shell of Ca is projected on for the shares, and not for the counts.", "The d shells of Ca and Y are wide enough to take in part of the neighbours' states, so their weight in the filled states and at the Fermi level can be too high."], "caution": "Some of these results are doubtful; see the notes after them.", "structure": {"cell": {"a": 5.391, "c": 25.664}, "sites": [["Ca", "6c", 0, 0, 0.1424], ["Y", "3a", 0, 0, 0], ["Zn", "3b", 0, 0, 0.5], ["Zn", "6c", 0, 0, 0.3345], ["Zn", "18h", 0.1646, 0.8354, 0.2522]], "relaxed_in": "r²SCAN", "starting_structure": "a calculated one from the Alexandria database"}, "values": {"filled_shells": {"Y 4d": {"electrons_per_atom": 2.8, "centre_eV": -2.06, "lower_mark_eV": -6.6, "upper_mark_eV": -0.3}, "Zn 3d": {"electrons_per_atom": 10.0, "centre_eV": -7.52, "lower_mark_eV": -8.1, "upper_mark_eV": -7.1}}, "states_at_the_fermi_level_per_eV_per_atom": 0.41, "mean_states_per_eV_per_atom_in_ranges_from_the_fermi_level": {"−1.5 to 0 eV": 0.42, "−0.3 to 0 eV": 0.39, "0 to 0.3 eV": 0.38, "0 to 1.5 eV": 0.41}, "shares_at_the_fermi_level_percent": {"Ca 3d": 25, "Y 4d": 20, "Zn 3d": 2, "the rest": 54}, "states_at_the_fermi_level_per_eV_per_atom_of_its_element": {"Ca 3d": 0.6, "Y 4d": 0.99, "Zn 3d": 0.008}}, "ground_state": {"method": "r²SCAN", "program": "our DFT code", "energy_above_hull_meV_per_atom": 24, "magnetic_order": "none"}, "notes_on_the_results": {"notes": ["Within 1.5 eV of the Fermi level the density of states, per eV and atom and averaged over about 0.1 eV, is highest (0.66) at +1.05 eV. It stays above half of that from −1.73 to +1.28 eV, which reaches beyond those 1.5 eV. Within 1.5 eV of the Fermi level it is lowest (0.16) at the upper end of that range.", "The rest of the states lies in shells that aren't named, such as most elements' outer s, or in no orbital, as between the atoms. At the Fermi level it is so large that the named shells are a poor description. Most metals' empty p shells aren't projected on, so their neighbours' counts and shares take in part of that weight."]}, "run_times": {"this_property": ["Our DFT code, r²SCAN single point with density of states, 2 runs (12 atoms, 8×8×8 k-mesh, 14×14×14 k-mesh for the density of states): 29 to 32 s each on 16 vCPUs (AMD EPYC).", "Of these, the runs added for the analysis of the shells (methods run: r²SCAN) used 8.5 vCPU-minutes.", "Of these, the runs added for the analysis of the Fermi level (methods run: r²SCAN) used 7.7 vCPU-minutes.", "A calculation may also rest on runs that weren't added for it."]}}